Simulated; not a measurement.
{"formula": "NaCo2InF8", "space_group": "Cmmm", "property": "magnetic ordering temperature, exchange couplings and magnons", "method": {"name": "r²SCAN+U (U = 2.3 eV on Co) fit to collinear orders' energies, with a classical Monte Carlo", "program": "The DFT code and UppASD 6.0.2", "known_error": "On oxides and fluorides with a U it was mostly too low, and came within a quarter of the measured ordering temperature for 7 of 9 in our first test but only 1 of 11 in a second, where it gave 0.1 to 2 times the measured one, and it was far too high for a ferromagnetic iodide."}, "notes": ["These values belong to the calculated collinear order, which may well not be the real one, and another order would have others.", "The couplings are from the energies of collinear orders, with the relaxed crystal held. 16 runs were made, in cells of up to 24 atoms. The k-meshes have 32 to 72 points.", "The model leaves out anisotropy, which can hold a collinear order against a small gain.", "The Curie–Weiss temperature is much rougher than an ordering temperature, and can have the wrong sign where couplings compete.", "A coupling's neighbours are the number of such pairs that an atom of its first site has, on average.", "With the same couplings, quantum spins S would have mean-field and Curie–Weiss temperatures (S + 1)/S times as large as these classical ones.", "With a U the couplings and magnons may still be too strong. Classical spins order too low, which can hide that in the temperature.", "The remaining notes are on the crystal's structure and ground state.", "In our tests on five chlorides and bromides, the gap in r²SCAN with a U was up to 1.5 eV too narrow. We have tested no fluoride, whose gap may be several eV too narrow.", "r²SCAN+U can choose the wrong magnetic order, or give one to a crystal that really has none."], "caution": "Some of these results are doubtful; see the notes after them.", "structure": {"cell": {"a": 6.861, "b": 6.886, "c": 6.52}, "sites": [["Na", "2a", 0, 0, 0], ["Co", "4l", 0, 0.5, 0.2423], ["In", "2d", 0, 0, 0.5], ["F", "4i", 0, 0.3178, 0], ["F", "4j", 0, 0.3085, 0.5], ["F", "8o", 0.2051, 0, 0.268]], "relaxed_in": "r²SCAN+U (U = 2.3 eV on Co)", "starting_structure": "a calculated one from the Alexandria database"}, "values": {"neel_temperature_K": null, "mean_field_temperature_K": null, "curie_weiss_temperature_K": -11, "model_keeps_the_order": false, "magnon_bandwidth_meV": null, "mean_spins_with_what_they_induce_μB": {"Co": 3.0}, "chief_couplings": [{"pair": "Co–Co", "distance_Å": 3.16, "neighbours": 1, "spins": "opposed", "J_meV": -0.28}, {"pair": "Co–Co", "distance_Å": 3.36, "neighbours": 1, "spins": "opposed", "J_meV": -1.11}, {"pair": "Co–Co", "distance_Å": 4.86, "neighbours": 4, "spins": "parallel", "J_meV": -0.03}, {"pair": "Co–Co", "distance_Å": 5.8, "neighbours": 4, "spins": "opposed", "J_meV": -0.02}, {"pair": "Co–Co", "distance_Å": 5.91, "neighbours": 4, "spins": "opposed", "J_meV": -0.18}, {"pair": "Co–Co", "distance_Å": 6.52, "neighbours": 2, "spins": "parallel", "J_meV": -0.05}, {"pair": "Co–Co", "distance_Å": 6.86, "neighbours": 2, "spins": "parallel", "J_meV": -0.21}]}, "ground_state": {"method": "r²SCAN+U", "program": "dft", "energy_above_hull_meV_per_atom": 23, "magnetic_order": "antiferromagnetic"}, "notes_on_the_results": {"notes": ["They are fitted to E = −Σ J e·e over pairs of unit vectors, so a positive J favours parallel spins. There are 7 couplings, out to 6.9 Å, which take in those of longer bonds. The fit misses the energies by 0.01 meV per spin, where those energies span 2.3 meV per spin. One of the orders lies 0.10 meV per spin below the calculated order.", "All of one atom's couplings add up to: Co +1.52 meV. In such a sum each counts as positive where it favours this order. In the model, parallel spins lie 2.2 meV per spin above this order, with the structure held.", "Cooled in UppASD, the model ends in a spiral or canted state, 0.16 meV per spin below this order. That gain is 17.2% of the cooled state's energy. In that state the Co–Co pairs at 5.91 Å that are opposed in this order have a mean cosine of −0.42, and the Co–Co pairs at 6.86 Å that are parallel in this order have a mean cosine of −0.65.", "In a classical Monte Carlo (UppASD) the cooled state orders at 2.7 K, against 7.1 K in mean field. Since that state isn't the collinear order that was calculated, neither of its temperatures is given as a value."]}, "run_times": {"this_property": ["r²SCAN+U single point, 14 runs (spin-polarised): from 21 s to 42 s (both of those: 24 atoms, 32 k-points) on 4 vCPUs (Intel Xeon), summing to 7.4 min.", "r²SCAN+U single point, 2 runs (24 atoms, 36 k-points, spin-polarised): 8 to 13 s each on 16 vCPUs (Intel Xeon).", "UppASD, classical Heisenberg Monte Carlo temperature scan with the model's ground state (2 spins and 18 couplings per cell, supercells of some thousands of spins): 24 s on 16 vCPUs (AMD EPYC).", "Together these used 41 vCPU-minutes."]}}